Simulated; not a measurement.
{"formula": "Na3As", "space_group": "P6_3/mmc", "property": "point defect", "of": {"defect": "interstitial Na"}, "method": {"name": "DD-RSH-CAM supercell at one k-point, with the atoms held where r²SCAN left them after a search in PBEsol, and corrected for its size", "program": "VASP 6.6.1, with our DFT code for the band gap and the permittivities, and pydefect 0.10.1 for the correction"}, "notes": ["Charges from +1 to −1 were calculated, in a supercell of 48 atoms whose images lie 10.1 Å apart. There, at one mean-value k-point, away from Γ, VASP relaxed ten defect structures with PBEsol, and then, with r²SCAN, the best at each charge that the defect held. A relaxation stops, often at its first step in the second functional, once it is predicted to gain under 4 meV more in the first or 8 meV in the second, and that gain is counted. One that runs out of steps may have up to 50 meV left. The size correction (after Kumagai and Oba) uses a static permittivity of 12.2 to 13.4 by axis.", "Only its likeliest places were calculated, so a lower one may have been missed. Only the nearest neighbours are listed, so longer bonds may be left out.", "A shallow level's depth isn't the hybrid's own, since the model takes its mass and permittivity from the study in r²SCAN."], "caution": "Some of these results are doubtful; see the notes after them.", "structure": {"cell": {"a": 5.04, "c": 8.976}, "sites": [["Na", "2b", 0, 0, 0.25], ["Na", "4f", "1/3", "2/3", 0.5808], ["As", "2c", "1/3", "2/3", 0.25]], "relaxed_in": "r²SCAN", "starting_structure": "a calculated one from the Materials Project"}, "values": {"host_band_gap_eV": 1.07, "stable_charges": [1, 0], "transition_levels": [{"charges": "+1/0", "above_valence_band_eV": 1.07, "below_conduction_band_eV": 0.0, "kind": "shallow donor"}]}, "ground_state": {"method": "r²SCAN", "program": "our DFT code", "energy_above_hull_meV_per_atom": 0, "magnetic_order": "none"}, "notes_on_the_results": {"notes": ["VASP then ran DD-RSH-CAM on two of the defect's structures and on the perfect cell, with the atoms held. Those are the states that were stable in r²SCAN or might become so, and the hybrid hasn't tested any other charge. The valence-band top is the perfect cell's highest level, moved by r²SCAN's step from its k-point to the true top, and the gap of 1.1 eV is DD-RSH-CAM's by our DFT code. DD-RSH-CAM's share of exact exchange falls from 100% at short range to 14% at long range, which is the inverse of the crystal's electronic permittivity, and is half way between at 0.5 Å.", "As the Fermi level rises through the gap, the defect's charge goes from +1 to 0. (+1/0) is shallow: no deeper state of its electron was found, and a hydrogen-like model with a calculated band mass of 0.12 free-electron masses binds it by under 0.01 eV. No negative state was found to be stable in the gap.", "Counting from the valence-band top, the study from r²SCAN's energies, in HSE06's gap of 0.7 eV, has (+1/0) shallow, under 0.01 eV from the conduction-band bottom by a hydrogen-like model.", "At a charge of +1, it has 8 Na at 2.80 to 3.30 Å and 2 As at 3.19 to 3.24 Å, and one Na atom has moved 1.0 Å away from it.", "At a charge of −1 at least one starting structure didn't settle, or rearranged the whole cell, and is left out.", "The remaining notes are on the crystal's structure and ground state.", "At its size, the gap in r²SCAN is typically 20 to 40% too narrow, by our tests, and can be under half the real one."], "on_the_method": {"known_error": "This sort of defect wasn't checked systematically, but donors' levels deeper than 0.1 eV were 0.4 eV from measured ones on average, and anion vacancies' 0.2 eV."}}, "run_times": {"this_property": ["Our DFT code, r²SCAN DFPT permittivity and Born charges with their ground state (8 atoms, 320 k-points, further k-points of its own for the field's response): 27 s on 16 vCPUs (AMD EPYC).", "Our DFT code, RPA@r²SCAN dielectric matrix at one q-point with its ground state (8 atoms, 4 k-points, 824 empty bands, 150 eV screening cutoff): 15 s on 16 vCPUs (Intel Xeon).", "Our DFT code, DD-RSH-CAM single point (8 atoms, 81 k-points): 28 s on 16 vCPUs (Intel Xeon).", "Our DFT code, DD-RSH-CAM's screened stand-in single point with band energies (8 atoms, 81 k-points, bands at 1 k-point): 38 s on 16 vCPUs (Intel Xeon).", "Our DFT code, r²SCAN single point (8 atoms, 75 k-points): 5 s on 4 vCPUs (Intel Xeon).", "Our DFT code, HSE06 single point with band energies (8 atoms, 81 k-points, bands at 1 k-point): 29 s on 16 vCPUs (Intel Xeon).", "Our DFT code, r²SCAN single point with band energies (8 atoms, 144 k-points, bands at 4 k-points): 8 s on 4 vCPUs (Intel Xeon).", "Our DFT code, r²SCAN DFPT Γ-point phonons, permittivity and Born charges with their ground state (8 atoms, 320 k-points, further k-points of its own for the field's response): 54 s on 16 vCPUs (Intel Xeon).", "pydefect, finite-size charge corrections, 10 runs: 2 to 3 s each on 4 vCPUs (AMD EPYC), summing to 24 s.", "Its runs, timed or not, include those on the perfect crystal, and the semilocal search for the defect's structures."]}}